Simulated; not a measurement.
{"formula": "Co2O3F", "space_group": "Cmcm", "property": "Bader charges", "method": {"name": "r²SCAN+U (U = 2.3 eV on Co), with Bader's analysis of the density", "program": "our DFT code", "known_error": "In our tests on over 100 crystals, our DFT code's and VASP's mean charges of an element differed by 0.01 e in the median, and by about 0.3 e at most, in perchlorates, where our DFT code's match a calculation with all the electrons."}, "notes": ["Sites are numbered by element in the order of the structure's list, and are given only where an element's atoms differ by 0.05 e or more.", "A Bader charge is not an oxidation state: in a salt it's usually smaller, and in an alloy it also counts how the atoms share the space.", "Our own script averages the atoms' charges, and gives any maximum of the density on a bond between two like atoms of a non-metal or metalloid to those atoms.", "Electrons between the atoms, as in an electride, count as an atom's unless the density has a maximum there.", "The remaining notes are on the crystal's structure and ground state.", "r²SCAN+U can choose the wrong magnetic order, or give one to a crystal that really has none."], "caution": "The crystal's structure or ground state is in some doubt; see the notes after the results.", "values": {"mean_charges_e": {"Co": 1.69, "O": -0.9, "F": -0.69}, "charges_of_unlike_sites_e": {"Co1": 1.66, "Co2": 1.68, "Co3": 1.72}, "mean_basin_volumes_Å3": {"Co": 7.0, "O": 10.3, "F": 10.0}}, "structure": {"cell": {"a": 5.945, "b": 6.26, "c": 11.784}, "sites": [["Co", "4a", 0, 0, 0], ["Co", "4c", 0, 0.0047, 0.25], ["Co", "8f", 0, 0.473, 0.1241], ["O", "8e", 0.3057, 0, 0], ["O", "8f", 0, 0.1909, 0.1218], ["O", "8g", 0.197, 0.4774, 0.25], ["F", "8f", 0, 0.2243, 0.6286]], "relaxed_in": "r²SCAN+U (U = 2.3 eV on Co)", "starting_structure": "a calculated one from the Materials Project"}, "ground_state": {"method": "r²SCAN+U", "program": "our DFT code", "energy_above_hull_meV_per_atom": 188, "magnetic_order": "antiferromagnetic", "kind_of_order_is_decided_in_this_method": false}, "notes_on_the_results": {"notes": ["The remaining notes are on the crystal's structure and ground state.", "Another structure of this formula, one from the Materials Project in space group C2/m, lies 18 meV per atom below the crystal.", "The magnetic order is undecided, since the lowest states are too close to rank with confidence.", "The crystal comes out as a metal with its U, which suits insulators: a U favours moments, and an order of charges or orbitals that would open a gap can be missed."]}, "run_times": {"this_property": ["Our DFT code, r²SCAN+U single point with Bader charges (48 atoms, 216 k-points, spin-polarised): 2.8 min on 16 vCPUs (AMD EPYC)."]}}